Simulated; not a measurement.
{"material": "amorphous Be₀.₆P₀.₄O₁.₆ on SiGe₃", "family": "amorphous insulators on silicon, germanium and other cubic channels", "design": {"channel": "SiGe3", "host": "Be", "guest": "P", "share": 0.4, "nitrogen": 0}, "what": "one periodic stack of amorphous Be₀.₆P₀.₄O₁.₆ and SiGe₃(001), with two interfaces", "formula": "Be33Ge64O104P22Si24", "method": "A stack is periodic, with two abrupt interfaces on SiGe₃(001), and has no native oxide, interlayer, hydrogen or fixed charge. The insulator has just enough extra anions to take the electrons of the faces' cut bonds. The channel is an unstrained, ordered cell of eight atoms, and not a random alloy. The insulator was melted and quenched between the faces by the learned potential PET-MAD, with every mass set to 25 u, under restraints that keep the channel whole, its back bonds free of anions, the anions apart and the film unpolarised. Then r²SCAN relaxed it for up to about eight steps at one k-point, with the channel's inner planes held, and lined up the two sides by the potentials at their atoms. The insulator's edges are medians over 6 cells of the glass alone, which PET-MAD quenched and r²SCAN relaxed. They are from PBE0 with 1/ε∞ of exact exchange, in one snapshot of PET-MAD's zero-point and 300 K vibrations. The channel's edges are HSE06's at r²SCAN's lattice, with the valence edge raised as spin–orbit coupling raises r²SCAN's. The code is our DFT code, but for the channel's lattice and spin–orbit shift and the glass's ε∞, which are VASP's.", "check_against_measurements": {"summary": "This method failed its check, against internal photoemission from one group on 12 channels and photoemission from seven groups on silicon. Between channels, a change in the insulator's conduction edge over the channel's valence edge was 0.68 eV off (root mean square), where 0.5 was allowed and predicting no change gives 0.70. A change of insulator was 0.69 eV off for electrons, against 0.64, and 0.87 for holes, against 0.92. Without silica, both were about twice as far off as predicting no change. Against internal photoemission, the conduction edges of insulators other than silica lay 0.5 eV too low on silicon, on average, and 0.5 eV too high on germanium. Barriers for holes were 0.7 eV too high on average, and Al₂O₃'s and HfO₂'s on silicon 0.9 to 2.3 eV too high. Nine of the alloy channels weren't compared, SiGe among them. The channel's gap, which the barrier for electrons subtracts, is unchecked, as are the density, the permittivity and the bonds.", "properties": {}}, "caveats": ["The potential feels no long-range field, and it sets where the ions near the interface end up, and so the interface's dipole. Melting eight pairs again in r²SCAN moved their mean barriers by up to 0.7 eV, and the standard errors leave that out.", "A stack has a gap if r²SCAN gives it over 0.3 eV at its one k-point. The others are averaged in, and the mean is unsound if they are the majority.", "By our own rule, a cell is partly crystallised if its cations' strongest Bragg peak is over half a perfect crystal's. Glassy ones have 0.15 to 0.4 of it, and some lie between.", "The hybrid's gaps of these glasses can miss those of real films by about 2 eV either way. Silica's is 9.9 eV against a measured 8.9 (Afanas'ev and Stesmans, 2000)."], "this_stack": {"electron_barrier_ev": 4.565, "hole_barrier_ev": 4.111, "r2scan_gap_at_one_k_point_ev": 1.079}, "mean_of_all_stacks": {"electron_barrier_ev": 4.428, "hole_barrier_ev": 4.246, "percent_with_a_gap": 80.0}, "partly_crystallised": false, "strongest_bragg_peak_of_the_cations": 0.183, "mean_atom_of_the_channel_faces": {"bonds_to_insulator_anions": 2.0, "bonds_to_insulator_cations": 0.0, "bonds_along_the_face": 0.0, "share_with_under_four_bonds": 0.0}, "largest_force_left_ev_angstrom": 0.151, "quench_ps": 15.0, "structure_from_learned_potential": {"lattice_angstrom": [[11.229, 0.0, 0.0], [0.0, 11.229, 0.0], [0.0, 0.0, 30.988]], "sites_fractional": [["Ge", 0.0154, 0.0155, 0.4406], ["Ge", 0.212, 0.2369, 0.4513], ["Ge", 0.0209, 0.5289, 0.4556], ["Ge", 0.2391, 0.7469, 0.4592], ["Ge", 0.5186, 0.0059, 0.4553], ["Ge", 0.7279, 0.2181, 0.4546], ["Ge", 0.5111, 0.5159, 0.4505], ["Ge", 0.7173, 0.7304, 0.4507], ["Ge", 0.3744, 0.1255, 0.4129], ["Ge", 0.372, 0.6316, 0.4083], ["Ge", 0.8663, 0.1258, 0.4029], ["Ge", 0.8689, 0.6236, 0.4093], ["Si", 0.1181, 0.3825, 0.4064], ["Si", 0.1343, 0.8715, 0.4059], ["Si", 0.6279, 0.3737, 0.4101], ["Si", 0.6236, 0.8776, 0.4053], ["Si", 0.254, 0.0013, 0.3641], ["Si", 0.2487, 0.5019, 0.3639], ["Si", 0.7467, 0.996, 0.3612], ["Si", 0.7504, 0.4948, 0.3642], ["Ge", 0.9978, 0.2553, 0.3618], ["Ge", 0.9999, 0.749, 0.3639], ["Ge", 0.4997, 0.251, 0.3653], ["Ge", 0.4983, 0.7531, 0.3623], ["Ge", 0.1264, 0.1236, 0.3171], ["Ge", 0.3736, 0.3764, 0.3171], ["Ge", 0.1264, 0.6236, 0.3171], ["Ge", 0.3736, 0.8764, 0.3171], ["Ge", 0.6264, 0.1236, 0.3171], ["Ge", 0.8736, 0.3764, 0.3171], ["Ge", 0.6264, 0.6236, 0.3171], ["Ge", 0.8736, 0.8764, 0.3171], ["Ge", 0.0014, 0.9986, 0.2708], ["Ge", 0.2486, 0.2514, 0.2708], ["Ge", 0.0014, 0.4986, 0.2708], ["Ge", 0.2486, 0.7514, 0.2708], ["Ge", 0.5014, 0.9986, 0.2708], ["Ge", 0.7486, 0.2514, 0.2708], ["Ge", 0.5014, 0.4986, 0.2708], ["Ge", 0.7486, 0.7514, 0.2708], ["Ge", 0.3736, 0.1236, 0.2255], ["Ge", 0.3736, 0.6236, 0.2255], ["Ge", 0.8736, 0.1236, 0.2255], ["Ge", 0.8736, 0.6236, 0.2255], ["Si", 0.1264, 0.3764, 0.2255], ["Si", 0.1264, 0.8764, 0.2255], ["Si", 0.6264, 0.3764, 0.2255], ["Si", 0.6264, 0.8764, 0.2255], ["Si", 0.2486, 0.9986, 0.1812], ["Si", 0.2486, 0.4986, 0.1812], ["Si", 0.7486, 0.9986, 0.1812], ["Si", 0.7486, 0.4986, 0.1812], ["Ge", 0.0014, 0.2514, 0.1812], ["Ge", 0.0014, 0.7514, 0.1812], ["Ge", 0.5014, 0.2514, 0.1812], ["Ge", 0.5014, 0.7514, 0.1812], ["Ge", 0.1264, 0.1236, 0.1359], ["Ge", 0.3736, 0.3764, 0.1359], ["Ge", 0.1264, 0.6236, 0.1359], ["Ge", 0.3736, 0.8764, 0.1359], ["Ge", 0.6264, 0.1236, 0.1359], ["Ge", 0.8736, 0.3764, 0.1359], ["Ge", 0.6264, 0.6236, 0.1359], ["Ge", 0.8736, 0.8764, 0.1359], ["Ge", 0.0108, 0.9894, 0.0864], ["Ge", 0.2496, 0.2522, 0.0904], ["Ge", 0.0085, 0.4986, 0.087], ["Ge", 0.2604, 0.7426, 0.0866], ["Ge", 0.5058, 0.9914, 0.0903], ["Ge", 0.7614, 0.2432, 0.0913], ["Ge", 0.5131, 0.4988, 0.0885], ["Ge", 0.7479, 0.7555, 0.0903], ["Ge", 0.3803, 0.122, 0.0499], ["Ge", 0.3937, 0.6199, 0.0388], ["Ge", 0.8798, 0.1192, 0.0429], ["Ge", 0.8751, 0.6341, 0.0472], ["Si", 0.1505, 0.384, 0.0407], ["Si", 0.1533, 0.8748, 0.0392], ["Si", 0.6583, 0.3817, 0.0482], ["Si", 0.6351, 0.8809, 0.043], ["Si", 0.2526, 0.0335, 0.9982], ["Si", 0.3215, 0.4565, 0.9954], ["Si", 0.7192, 0.0383, 0.0006], ["Si", 0.7792, 0.4992, 0.9996], ["Ge", 0.0338, 0.2323, 0.0036], ["Ge", 0.0061, 0.756, 0.0011], ["Ge", 0.5213, 0.2515, 0.0158], ["Ge", 0.517, 0.7626, 0.9918], ["O", 0.3214, 0.231, 0.5481], ["O", 0.4754, 0.9926, 0.8067], ["O", 0.618, 0.2722, 0.7385], ["Be", 0.0141, 0.3597, 0.5974], ["O", 0.358, 0.7178, 0.6566], ["Be", 0.1163, 0.3747, 0.7745], ["O", 0.6642, 0.043, 0.849], ["O", 0.5743, 0.8276, 0.6401], ["O", 0.719, 0.2059, 0.9033], ["Be", 0.3435, 0.7695, 0.8861], ["Be", 0.9452, 0.5178, 0.6434], ["O", 0.5289, 0.4245, 0.7863], ["O", 0.5612, 0.7241, 0.9398], ["Be", 0.1471, 0.8067, 0.5541], ["O", 0.1178, 0.1148, 0.4636], ["Be", 0.3544, 0.5743, 0.851], ["O", 0.0429, 0.6752, 0.8493], ["O", 0.4275, 0.4571, 0.4916], ["O", 0.9312, 0.9625, 0.4861], ["O", 0.6213, 0.9413, 0.5714], ["O", 0.3887, 0.8492, 0.7227], ["O", 0.626, 0.1448, 0.99], ["O", 0.2089, 0.8134, 0.5998], ["O", 0.6751, 0.7724, 0.7143], ["O", 0.1945, 0.8449, 0.6848], ["O", 0.2184, 0.4238, 0.6756], ["O", 0.8474, 0.8654, 0.8905], ["O", 0.7475, 0.4081, 0.8705], ["P", 0.973, 0.5897, 0.5525], ["Be", 0.7317, 0.772, 0.8576], ["P", 0.132, 0.7775, 0.8484], ["O", 0.4678, 0.1214, 0.6001], ["O", 0.7694, 0.7869, 0.4985], ["P", 0.302, 0.7675, 0.6982], ["O", 0.7486, 0.1405, 0.5655], ["Be", 0.2074, 0.2074, 0.8387], ["Be", 0.3719, 0.9812, 0.7141], ["O", 0.5419, 0.6531, 0.7621], ["O", 0.265, 0.4825, 0.8682], ["O", 0.8848, 0.0338, 0.8297], ["O", 0.4274, 0.6694, 0.8736], ["O", 0.634, 0.5073, 0.6119], ["Be", 0.9953, 0.6613, 0.717], ["O", 0.1973, 0.3089, 0.8072], ["O", 0.7965, 0.8877, 0.6528], ["P", 0.9613, 0.9815, 0.5347], ["O", 0.1347, 0.2096, 0.8825], ["O", 0.0147, 0.9237, 0.6428], ["O", 0.1356, 0.1138, 0.9954], ["O", 0.605, 0.8275, 0.8586], ["O", 0.9763, 0.0605, 0.9035], ["O", 0.3943, 0.8948, 0.8953], ["P", 0.8357, 0.8648, 0.9397], ["O", 0.0049, 0.374, 0.6506], ["P", 0.5759, 0.8276, 0.5915], ["Be", 0.7583, 0.7272, 0.5406], ["O", 0.042, 0.6403, 0.9624], ["P", 0.6409, 0.6488, 0.7292], ["Be", 0.5658, 0.9381, 0.8372], ["O", 0.6262, 0.1121, 0.4761], ["O", 0.9634, 0.6619, 0.7673], ["O", 0.1238, 0.2965, 0.5781], ["O", 0.8159, 0.2631, 0.5018], ["Be", 0.8106, 0.0557, 0.7282], ["O", 0.6149, 0.6219, 0.4713], ["O", 0.46, 0.9197, 0.496], ["O", 0.2647, 0.451, 0.553], ["O", 0.2855, 0.5183, 0.9521], ["Be", 0.0191, 0.5835, 0.8143], ["O", 0.0801, 0.4551, 0.9223], ["Be", 0.3339, 0.77, 0.6119], ["Be", 0.7451, 0.5912, 0.601], ["O", 0.9089, 0.9716, 0.7148], ["P", 0.3901, 0.0908, 0.7944], ["P", 0.0897, 0.4189, 0.6874], ["O", 0.1733, 0.3183, 0.499], ["O", 0.9462, 0.7616, 0.6912], ["O", 0.1083, 0.4955, 0.7981], ["Be", 0.7398, 0.0042, 0.5688], ["O", 0.3973, 0.0245, 0.6679], ["O", 0.7346, 0.0569, 0.7714], ["P", 0.4958, 0.319, 0.7588], ["O", 0.0816, 0.9341, 0.5451], ["O", 0.35, 0.5733, 0.8007], ["O", 0.262, 0.6693, 0.7294], ["Be", 0.1395, 0.863, 0.6399], ["O", 0.3537, 0.2416, 0.6532], ["P", 0.5027, 0.4681, 0.6033], ["P", 0.8399, 0.6539, 0.7897], ["O", 0.9783, 0.5066, 0.5121], ["O", 0.6607, 0.7246, 0.5769], ["O", 0.8658, 0.5556, 0.8232], ["P", 0.6671, 0.2395, 0.6918], ["Be", 0.3853, 0.495, 0.5359], ["O", 0.7587, 0.9794, 0.9523], ["Be", 0.9549, 0.9601, 0.8664], ["Be", 0.2129, 0.4879, 0.9129], ["Be", 0.3893, 0.8486, 0.5276], ["O", 0.8923, 0.3118, 0.5756], ["O", 0.3412, 0.0728, 0.7497], ["O", 0.9551, 0.8769, 0.9648], ["O", 0.7566, 0.599, 0.755], ["Be", 0.2708, 0.671, 0.7795], ["O", 0.21, 0.7613, 0.8889], ["O", 0.0443, 0.7014, 0.5483], ["O", 0.0309, 0.5498, 0.6883], ["O", 0.702, 0.3482, 0.6681], ["O", 0.6868, 0.5425, 0.965], ["O", 0.2113, 0.7678, 0.8078], ["O", 0.4656, 0.2151, 0.7917], ["Be", 0.6996, 0.4887, 0.6595], ["O", 0.5643, 0.1667, 0.6707], ["O", 0.4416, 0.8109, 0.5761], ["O", 0.7635, 0.2247, 0.8239], ["O", 0.2651, 0.7909, 0.5147], ["O", 0.7788, 0.7533, 0.9566], ["O", 0.4388, 0.4562, 0.6458], ["O", 0.0653, 0.3532, 0.7293], ["P", 0.9814, 0.5306, 0.9404], ["O", 0.3075, 0.0449, 0.9476], ["Be", 0.471, 0.5506, 0.7814], ["Be", 0.6874, 0.6552, 0.9355], ["O", 0.4052, 0.343, 0.7251], ["Be", 0.206, 0.4383, 0.827], ["O", 0.5191, 0.061, 0.9187], ["O", 0.1354, 0.6304, 0.4659], ["O", 0.5088, 0.3488, 0.5789], ["Be", 0.5559, 0.7145, 0.8841], ["O", 0.6241, 0.556, 0.6954], ["O", 0.9112, 0.4566, 0.9768], ["P", 0.7667, 0.0822, 0.8173], ["O", 0.3003, 0.1094, 0.8301], ["O", 0.8918, 0.5669, 0.9077], ["O", 0.8362, 0.6199, 0.5591], ["O", 0.9236, 0.2696, 0.8751], ["O", 0.0056, 0.5144, 0.5924], ["O", 0.4165, 0.3478, 0.987], ["O", 0.9613, 0.1237, 0.5406], ["P", 0.2222, 0.3239, 0.5465], ["P", 0.8506, 0.2128, 0.5474], ["O", 0.8162, 0.5577, 0.6426], ["O", 0.4455, 0.9072, 0.9756], ["O", 0.6974, 0.6474, 0.8821], ["Be", 0.6835, 0.8297, 0.6698], ["Be", 0.4368, 0.2348, 0.574], ["P", 0.9196, 0.8878, 0.6756], ["P", 0.4376, 0.1391, 0.6472], ["P", 0.0154, 0.1878, 0.903], ["Be", 0.6372, 0.0964, 0.8968], ["O", 0.4525, 0.5619, 0.5723], ["O", 0.9971, 0.2452, 0.9474], ["O", 0.769, 0.1549, 0.6977], ["O", 0.0676, 0.8966, 0.8495], ["Be", 0.7946, 0.5445, 0.8716], ["O", 0.7923, 0.7647, 0.8104], ["P", 0.4211, 0.975, 0.9324], ["Be", 0.353, 0.3726, 0.674], ["P", 0.7847, 0.2823, 0.8706], ["O", 0.8575, 0.9342, 0.5609]]}, "structure_after_r2scan": {"lattice_angstrom": [[11.229, 0.0, 0.0], [0.0, 11.229, 0.0], [0.0, 0.0, 30.988]], "sites_fractional": [["Ge", 0.0071, 0.0118, 0.4397], ["Ge", 0.2033, 0.2305, 0.4497], ["Ge", 0.0151, 0.5217, 0.4529], ["Ge", 0.2283, 0.7397, 0.4565], ["Ge", 0.5089, 0.0001, 0.4537], ["Ge", 0.7168, 0.2124, 0.4541], ["Ge", 0.5051, 0.5114, 0.4495], ["Ge", 0.7104, 0.7266, 0.4495], ["Ge", 0.3688, 0.1234, 0.4127], ["Ge", 0.369, 0.6296, 0.4078], ["Ge", 0.8603, 0.125, 0.403], ["Ge", 0.8642, 0.6219, 0.4089], ["Si", 0.1147, 0.3778, 0.4052], ["Si", 0.1258, 0.8686, 0.4054], ["Si", 0.6225, 0.3701, 0.4101], ["Si", 0.6192, 0.8751, 0.405], ["Si", 0.2499, 0.9983, 0.3638], ["Si", 0.2464, 0.5001, 0.3631], ["Si", 0.7439, 0.9934, 0.3606], ["Si", 0.7474, 0.4917, 0.3638], ["Ge", 0.9943, 0.252, 0.3609], ["Ge", 0.996, 0.7454, 0.3627], ["Ge", 0.4967, 0.2476, 0.3646], ["Ge", 0.496, 0.7507, 0.3614], ["Ge", 0.1264, 0.1236, 0.3171], ["Ge", 0.3736, 0.3764, 0.3171], ["Ge", 0.1264, 0.6236, 0.3171], ["Ge", 0.3736, 0.8764, 0.3171], ["Ge", 0.6264, 0.1236, 0.3171], ["Ge", 0.8736, 0.3764, 0.3171], ["Ge", 0.6264, 0.6236, 0.3171], ["Ge", 0.8736, 0.8764, 0.3171], ["Ge", 0.0014, 0.9986, 0.2708], ["Ge", 0.2486, 0.2514, 0.2708], ["Ge", 0.0014, 0.4986, 0.2708], ["Ge", 0.2486, 0.7514, 0.2708], ["Ge", 0.5014, 0.9986, 0.2708], ["Ge", 0.7486, 0.2514, 0.2708], ["Ge", 0.5014, 0.4986, 0.2708], ["Ge", 0.7486, 0.7514, 0.2708], ["Ge", 0.3736, 0.1236, 0.2255], ["Ge", 0.3736, 0.6236, 0.2255], ["Ge", 0.8736, 0.1236, 0.2255], ["Ge", 0.8736, 0.6236, 0.2255], ["Si", 0.1264, 0.3764, 0.2255], ["Si", 0.1264, 0.8764, 0.2255], ["Si", 0.6264, 0.3764, 0.2255], ["Si", 0.6264, 0.8764, 0.2255], ["Si", 0.2486, 0.9986, 0.1812], ["Si", 0.2486, 0.4986, 0.1812], ["Si", 0.7486, 0.9986, 0.1812], ["Si", 0.7486, 0.4986, 0.1812], ["Ge", 0.0014, 0.2514, 0.1812], ["Ge", 0.0014, 0.7514, 0.1812], ["Ge", 0.5014, 0.2514, 0.1812], ["Ge", 0.5014, 0.7514, 0.1812], ["Ge", 0.1264, 0.1236, 0.1359], ["Ge", 0.3736, 0.3764, 0.1359], ["Ge", 0.1264, 0.6236, 0.1359], ["Ge", 0.3736, 0.8764, 0.1359], ["Ge", 0.6264, 0.1236, 0.1359], ["Ge", 0.8736, 0.3764, 0.1359], ["Ge", 0.6264, 0.6236, 0.1359], ["Ge", 0.8736, 0.8764, 0.1359], ["Ge", 0.0056, 0.9912, 0.0861], ["Ge", 0.2457, 0.2539, 0.091], ["Ge", 0.0056, 0.5, 0.0877], ["Ge", 0.2573, 0.7439, 0.0865], ["Ge", 0.5031, 0.9923, 0.0905], ["Ge", 0.7572, 0.2451, 0.0911], ["Ge", 0.5101, 0.5002, 0.0887], ["Ge", 0.7457, 0.7577, 0.0911], ["Ge", 0.3737, 0.1219, 0.0505], ["Ge", 0.3861, 0.6165, 0.0386], ["Ge", 0.8702, 0.1184, 0.0415], ["Ge", 0.8686, 0.6321, 0.048], ["Si", 0.1423, 0.3836, 0.041], ["Si", 0.1452, 0.8739, 0.0386], ["Si", 0.651, 0.3815, 0.0475], ["Si", 0.6296, 0.8785, 0.0425], ["Si", 0.242, 0.0365, 0.9997], ["Si", 0.3077, 0.4562, 0.9952], ["Si", 0.7053, 0.0388, 0.9999], ["Si", 0.7664, 0.5044, 0.9997], ["Ge", 0.0243, 0.2342, 0.0048], ["Ge", 0.9928, 0.7568, 0.0019], ["Ge", 0.5099, 0.2539, 0.0158], ["Ge", 0.5075, 0.7587, 0.9934], ["O", 0.3, 0.2175, 0.5452], ["O", 0.4613, 0.0084, 0.812], ["O", 0.58, 0.2556, 0.7376], ["Be", 0.9959, 0.352, 0.5954], ["O", 0.3348, 0.7151, 0.6549], ["Be", 0.0885, 0.3784, 0.7733], ["O", 0.6645, 0.0218, 0.8519], ["O", 0.5539, 0.8129, 0.6376], ["O", 0.7018, 0.194, 0.9052], ["Be", 0.3123, 0.7539, 0.8882], ["Be", 0.9267, 0.5138, 0.6394], ["O", 0.5023, 0.4284, 0.7809], ["O", 0.5424, 0.7237, 0.9398], ["Be", 0.129, 0.7991, 0.5506], ["O", 0.1166, 0.1037, 0.4627], ["Be", 0.3288, 0.5688, 0.8493], ["O", 0.9997, 0.6931, 0.8417], ["O", 0.416, 0.4542, 0.4896], ["O", 0.9144, 0.962, 0.4839], ["O", 0.6049, 0.9281, 0.5696], ["O", 0.3599, 0.847, 0.7211], ["O", 0.6089, 0.1417, 0.9894], ["O", 0.1881, 0.8053, 0.5966], ["O", 0.6559, 0.7711, 0.7125], ["O", 0.1687, 0.8419, 0.6809], ["O", 0.1976, 0.4216, 0.6719], ["O", 0.8544, 0.875, 0.8933], ["O", 0.7202, 0.3986, 0.8717], ["P", 0.9552, 0.5814, 0.5488], ["Be", 0.6773, 0.7443, 0.8477], ["P", 0.1055, 0.778, 0.8447], ["O", 0.4422, 0.1087, 0.6001], ["O", 0.758, 0.7823, 0.498], ["P", 0.2751, 0.766, 0.6956], ["O", 0.7312, 0.1294, 0.5657], ["Be", 0.1814, 0.2094, 0.8381], ["Be", 0.3651, 0.9805, 0.7163], ["O", 0.5066, 0.6528, 0.7541], ["O", 0.2432, 0.4735, 0.8667], ["O", 0.8822, 0.0379, 0.8314], ["O", 0.3996, 0.6563, 0.8767], ["O", 0.6218, 0.4814, 0.6092], ["Be", 0.9654, 0.6574, 0.7125], ["O", 0.165, 0.3077, 0.8057], ["O", 0.7717, 0.8876, 0.6496], ["P", 0.9436, 0.9745, 0.5327], ["O", 0.1162, 0.2219, 0.8828], ["O", 0.9904, 0.9179, 0.6381], ["O", 0.1278, 0.119, 0.9941], ["O", 0.5668, 0.817, 0.8564], ["O", 0.9681, 0.0674, 0.9072], ["O", 0.3555, 0.8779, 0.9021], ["P", 0.8227, 0.8687, 0.94], ["O", 0.9852, 0.3702, 0.6484], ["P", 0.5572, 0.8147, 0.589], ["Be", 0.7395, 0.7157, 0.5383], ["O", 0.0145, 0.6541, 0.9572], ["P", 0.6107, 0.6477, 0.7236], ["Be", 0.5485, 0.9399, 0.8395], ["O", 0.6143, 0.1071, 0.4753], ["O", 0.9246, 0.6501, 0.7622], ["O", 0.1046, 0.29, 0.5752], ["O", 0.7986, 0.256, 0.5026], ["Be", 0.7881, 0.0499, 0.7272], ["O", 0.6092, 0.6172, 0.4703], ["O", 0.4464, 0.913, 0.4937], ["O", 0.2522, 0.4395, 0.5513], ["O", 0.2669, 0.515, 0.9518], ["Be", 0.9869, 0.588, 0.8111], ["O", 0.06, 0.4656, 0.9196], ["Be", 0.3126, 0.7617, 0.6093], ["Be", 0.7253, 0.5765, 0.5974], ["O", 0.8885, 0.9731, 0.71], ["P", 0.3677, 0.0953, 0.7968], ["P", 0.0695, 0.4193, 0.6843], ["O", 0.1578, 0.3135, 0.4963], ["O", 0.9203, 0.761, 0.688], ["O", 0.0773, 0.4961, 0.7993], ["Be", 0.7236, 0.9925, 0.5684], ["O", 0.4226, 0.0314, 0.6753], ["O", 0.7272, 0.0466, 0.7733], ["P", 0.4642, 0.3182, 0.7569], ["O", 0.0645, 0.9266, 0.5418], ["O", 0.3252, 0.5805, 0.7994], ["O", 0.2341, 0.6677, 0.7267], ["Be", 0.1154, 0.8571, 0.6357], ["O", 0.3249, 0.2268, 0.6534], ["P", 0.4878, 0.4493, 0.6011], ["P", 0.8026, 0.6388, 0.785], ["O", 0.9634, 0.4983, 0.5087], ["O", 0.6399, 0.7099, 0.5741], ["O", 0.8322, 0.5471, 0.8202], ["P", 0.6455, 0.2434, 0.6922], ["Be", 0.3726, 0.4843, 0.5343], ["O", 0.737, 0.9835, 0.9496], ["Be", 0.95, 0.966, 0.8698], ["Be", 0.1946, 0.4888, 0.9119], ["Be", 0.3738, 0.8416, 0.525], ["O", 0.8727, 0.3023, 0.5764], ["O", 0.3251, 0.0668, 0.752], ["O", 0.9263, 0.8851, 0.9731], ["O", 0.717, 0.5831, 0.7511], ["Be", 0.2451, 0.6744, 0.7767], ["O", 0.1812, 0.7322, 0.8829], ["O", 0.0246, 0.6942, 0.5443], ["O", 0.0116, 0.5501, 0.6839], ["O", 0.7035, 0.3573, 0.6798], ["O", 0.671, 0.549, 0.9662], ["O", 0.18, 0.7707, 0.8032], ["O", 0.4303, 0.2256, 0.7933], ["Be", 0.6842, 0.4849, 0.6582], ["O", 0.5481, 0.2114, 0.6587], ["O", 0.4229, 0.8002, 0.5733], ["O", 0.7432, 0.2148, 0.8259], ["O", 0.25, 0.7851, 0.512], ["O", 0.7607, 0.7564, 0.9531], ["O", 0.4237, 0.4371, 0.6435], ["O", 0.0446, 0.3592, 0.7273], ["P", 0.9596, 0.5384, 0.9372], ["O", 0.3033, 0.0473, 0.9504], ["Be", 0.4398, 0.5522, 0.7765], ["Be", 0.6692, 0.657, 0.9338], ["O", 0.3729, 0.3394, 0.7233], ["Be", 0.1704, 0.4329, 0.8283], ["O", 0.5102, 0.0298, 0.9167], ["O", 0.1338, 0.6165, 0.4645], ["O", 0.4879, 0.3323, 0.5754], ["Be", 0.5223, 0.7092, 0.8868], ["O", 0.5961, 0.565, 0.6864], ["O", 0.8958, 0.4654, 0.9752], ["P", 0.7591, 0.0725, 0.8192], ["O", 0.2729, 0.1103, 0.8308], ["O", 0.8667, 0.5649, 0.9044], ["O", 0.8175, 0.6075, 0.5554], ["O", 0.9017, 0.2703, 0.8773], ["O", 0.9885, 0.5079, 0.5892], ["O", 0.4041, 0.3488, 0.9872], ["O", 0.9438, 0.1161, 0.5404], ["P", 0.2047, 0.3146, 0.5441], ["P", 0.8322, 0.2035, 0.5477], ["O", 0.7982, 0.5542, 0.6393], ["O", 0.4285, 0.899, 0.9792], ["O", 0.6668, 0.6373, 0.8801], ["Be", 0.6613, 0.8263, 0.6673], ["Be", 0.4156, 0.218, 0.571], ["P", 0.8958, 0.8867, 0.6716], ["P", 0.4256, 0.1406, 0.6471], ["P", 0.9998, 0.1963, 0.9048], ["Be", 0.6403, 0.0686, 0.9027], ["O", 0.4406, 0.5477, 0.5714], ["O", 0.9853, 0.256, 0.949], ["O", 0.7301, 0.1413, 0.697], ["O", 0.0649, 0.9046, 0.853], ["Be", 0.7666, 0.5353, 0.87], ["O", 0.749, 0.7493, 0.8047], ["P", 0.405, 0.9613, 0.9349], ["Be", 0.3285, 0.3621, 0.6713], ["P", 0.7619, 0.2737, 0.8724], ["O", 0.8412, 0.9249, 0.5588]]}, "definitions": "The barrier for holes is the channel's valence edge less the insulator's, and that for electrons is the insulator's conduction edge less the channel's. By our own rule, the glass's valence edge passes over one filled level for every 20 anions, which in oxides usually puts it 0.2 to 0.7 eV under the highest, and with nitrogen can put it further. Its conduction edge passes over up to as many empty levels that are spread over fewer than ten atoms.", "run_times": ["r²SCAN and HSE06 on the channel's crystal in our DFT code (8 atoms): 227 s on 16 vCPUs (AMD EPYC).", "melt, quench and vibrations of the glass with PET-MAD, 6 runs (130 atoms): 2,276 to 2,643 s each on 4 vCPUs (Intel Xeon).", "r²SCAN relaxation of the glass in our DFT code, 6 runs (130 atoms): 268 to 477 s each on 16 vCPUs (Intel Xeon).", "levels of the glass in our DFT code, once with HSE06 and twice with dielectric-dependent PBE0, 6 runs (130 atoms): 238 to 381 s each on 16 vCPUs (AMD EPYC, Intel Xeon).", "melt and quench of the insulator on the channel with PET-MAD, 10 runs (247 atoms): 961 to 1,421 s each on 16 vCPUs (AMD EPYC, Intel Xeon).", "r²SCAN relaxation of the stack in our DFT code, 10 runs (247 atoms): 267 to 644 s each on 16 vCPUs (Intel Xeon)."]}